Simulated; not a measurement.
{"fragment": "Ru(Me-amd)2(CO)2", "formula": "RuC10H18N4O2", "covered_by": "H*, 22 in the cell, or 13.6 a nm²", "abbreviations": {"Me-amd": "N,N'-dimethylacetamidinate, C4H9N2"}, "face": "RuAl(100)", "about": "Part of a network of reactions for the thermal atomic layer deposition of RuAl on itself. The slab was cut from the crystal at rev-vdW-DF2's lattice (a = 2.993 Å), and is 8.8 Å thick, with its lowest 57% of atoms held and Al outermost. In rev-vdW-DF2 it had the lowest surface energy of 8 endings of 5 low-index faces that aren't polar, each in its smallest cell, at chemical potentials midway between those of the film's equilibria with its two neighbouring solids. In rev-vdW-DF2's tests of this slab with Cl, CO and an adatom, a finer k-mesh than the energies' moved an energy of adsorption by up to 0.02 eV (0.9%), a wider cell (where the site was the same) by 0.02 eV (0.9%), and more held layers by 0.02 eV (1.2%), where the percentages are of those energies' mean size.", "method": "Plane-wave PAW DFT in our DFT code. rev-vdW-DF2 made the structures and vibrations, from starts that learned potentials proposed, and r²SCAN+rVV10, optB88-vdW and RPBE are single points on those structures. optB88-vdW is close kin to rev-vdW-DF2, so their agreement shows little. RPBE has no dispersion, so it binds large fragments too weakly, to the slab and to each other. A star marks what is adsorbed. Energies are electronic, with no zero-point energy unless they say so. PET-MAD ran with D3 dispersion. The slab is Al72Ru54, with its lowest 72 atoms held, in a cell of 1.61 nm² by 32.5 Å, with a dipole correction. Its k-mesh is 2×2 shifted for structures and 3×3 for energies, which are extrapolated from a Gaussian smearing of 0.2 eV. Each energy had a search for lower electronic states. rev-vdW-DF2's also tested for a magnet, and the other methods have spin only where it found one. In a bond or a structure the slab's atoms are marked (s) and the layer's (l), and z is from the slab's highest atom under the layer alone. Atoms count as bonded within 1.22 times the sum of their covalent radii plus 0.1 Å, and hollows of different stacking aren't told apart. Wavenumbers are with the slab held still, so by the reduced mass the stretch of a bond to one of its atoms is too low, by up to about half where that atom is much the lighter. The layer is held still too, so the stretch of a heavy atom's bond to one of its light atoms can be several times too low. The layer's copies are spectators, and whatever the equation names is added to them. Every structure has that same count, which stay whole on the slab but are arranged anew, and its energy is taken against the layer alone, as its own search arranged it, which needn't be the lowest way. What is added can squeeze the spectators into the rest of a small cell, which can cost more than on a wide face at this coverage. Only a metal atom that is added, bare or in a complex, may bond to spectators, and not if one of its ligands is their like. Any other bond to one counts as another species, and so as another step. Whether such a layer would form, or last at a process's temperature, isn't tested here.", "the_layer_alone_in_rev-vdW-DF2": {"copies_by_their_bonds": {"H to 1 Ru": 13, "H to 1 Al": 9}}, "known_errors": ["Against 9 binding energies of H, O and small molecules on Ru, Rh and Ir, derived from measurements, the mean absolute error was 0.33 eV (29% of the mean size) in rev-vdW-DF2, 0.49 (43%) in r²SCAN+rVV10, 0.33 (29%) in optB88-vdW and 0.29 (25%) in RPBE. In rev-vdW-DF2, all of them were too strong. RPBE's error is mostly that of NH₃ and two alkanes, which it binds too weakly or not at all. In rev-vdW-DF2, 7 differences between them of over 0.2 eV (0.61 on average) were 25% off, and 100% had the right sign. So rev-vdW-DF2 missed our pass mark (0.2 eV and 25%, with differences under 50% off and 85% right in sign). Trends between faces are barely tested. No measured case had a halogen, a precursor or a large ligand, or was on Mo or a compound.", "In all 26 whole reactions that were checked against tabulated enthalpies (of metal halides, carbonyls and RuO₄), all four methods put the way from the gaseous precursor to the film too far uphill, by a mean 1.6 to 1.9 eV a molecule (47% to 57% of the mean size). Their spread doesn't show this error, and how it's shared among the steps is unknown.", "That check is of clean faces. Among spectators only two values were checked, water's binding among O on Ru and CO's barrier to burning among O on Rh (with 0.44 of a layer, against the measured 0.5), and the mean absolute error was 0.18 eV (20% of the mean size) in rev-vdW-DF2, 0.33 (37%) in r²SCAN+rVV10, 0.18 (21%) in optB88-vdW and 0.27 (30%) in RPBE. These are too few for a pass.", "A lower arrangement may exist. A fragment that is no step's reactant has seldom had such a start.", "Of 161 random states and tops on covered faces, a search twice as long from another seed found one lower by over 0.1 eV for 29 (18%), by 1.12 eV at most, and only a higher one for 25. It found one for 1 of the 2 that had none.", "In 14 random cases with no spin in the narrower cells, VASP's r²SCAN+rVV10 gave the saddles' heights over their two ends within 0.008 eV of this program's on average (1.0% of their mean size), and 0.04 eV at worst."], "search": "The learned potential PET-MAD relaxed 56 starts, and then 48 changes to the lowest. The starts brought the free molecule down onto the layer or into a hole in it, or took its poses from the clean face, so a lower form may lie behind a barrier. One more had DFT's state on the clean face, held while the spectators settled. Another learned potential relaxed the lowest again. DFT relaxed 6 of the proposed structures.", "reaction": "Ru(Me-amd)2(CO)2(g) → Ru(Me-amd)2(CO)2*", "its_energy_eV": {"covered": {"rev-vdW-DF2": -3.53, "r²SCAN+rVV10": -3.74, "optB88-vdW": -3.8, "RPBE": -0.91, "range": "2.89 eV, 96% of their mean size (0.27 eV without RPBE)", "signs": "agree"}, "clean": {"rev-vdW-DF2": -2.19, "r²SCAN+rVV10": -2.23, "optB88-vdW": -2.43, "RPBE": -0.07}}, "rise_from_the_clean_face_eV": {"rev-vdW-DF2": -1.34, "r²SCAN+rVV10": -1.5, "optB88-vdW": -1.37, "RPBE": -0.84, "range": "0.66 eV, 52% of their mean size (0.16 eV without RPBE)", "signs": "agree"}, "entrance": "PET-MAD pressed the molecule through the layer onto the slab and lifted it off in several ways, and DFT relaxed only the highest point of the lowest one or two, with the height of its centre held and springs that keep its bonds from stretching far, which can raise it. A point whose layer then moved by over 0.8 Å is passed over, so the easiest way in may be lower. It lay 3.5 Å from the slab, and at -0.60 eV against the free molecule in rev-vdW-DF2. So no clear barrier over the gas was seen, but the potential may hide one further in.", "in_rev-vdW-DF2": {"bonded": "Ru to 1 Al; N to 1 Al; C to 1 Al (×2); O to 1 Al (×2)", "bonded_on_the_clean_face": "Ru to 1 Al; N to 1 Al; O to 1 Al (×2); C to 1 Al", "bonds_to_the_slab_Å": {"Ru1–Al(s)": [2.93], "N21–Al(s)": [1.96], "C32–Al(s)": [2.47], "O33–Al(s)": [1.98], "C34–Al(s)": [2.04], "O35–Al(s)": [1.98]}, "own_bonds_Å": {"Ru1–N6": 2.1, "C2–N6": 1.44, "N6–C7": 1.33, "C7–C8": 1.49, "Ru1–N12": 2.1, "C7–N12": 1.35, "N12–C13": 1.45, "C17–N21": 1.47, "N21–C22": 1.35, "C22–C23": 1.51, "Ru1–N27": 2.11, "C22–N27": 1.33, "N27–C28": 1.47, "Ru1–C32": 1.81, "C32–O33": 1.23, "Ru1–C34": 1.98, "C34–O35": 1.28}, "bader_charge_e": -2.0, "bader_charges_e": {"Ru1": 0.98, "C2": 0.36, "N6": -1.12, "C7": 1.02, "C8": 0.01, "N12": -1.12, "C13": 0.37, "C17": 0.28, "N21": -1.33, "C22": 1.0, "C23": -0.01, "N27": -1.14, "C28": 0.3, "C32": 0.46, "O33": -1.29, "C34": 0.09, "O35": -1.27}, "work_function_eV": {"the_layer_alone": 5.13, "with_it": 3.9}, "to_the_nearest_spectators_Å": ["H20–H(l) 2.19", "H5–H(l) 2.21", "H18–H(l) 2.31"], "structure_Å": "Ru1 0.00 0.00 2.66; C2 3.14 -0.70 3.32; H3 3.76 -0.88 4.22; H4 3.46 0.27 2.90; H5 3.35 -1.50 2.60; N6 1.74 -0.61 3.68; C7 1.08 -1.46 4.45; C8 1.68 -2.60 5.21; H9 2.75 -2.44 5.38; H10 1.57 -3.52 4.61; H11 1.18 -2.75 6.17; N12 -0.24 -1.18 4.39; C13 -1.25 -2.09 4.85; H14 -1.00 -2.49 5.85; H15 -1.39 -2.95 4.16; H16 -2.21 -1.56 4.94; C17 -3.77 -2.49 2.39; H18 -4.81 -2.50 1.98; H19 -3.88 -2.47 3.48; H20 -3.26 -3.43 2.13; N21 -2.98 -1.36 1.89; C22 -3.04 -0.20 2.57; C23 -4.28 0.20 3.33; H24 -4.06 0.45 4.38; H25 -5.06 -0.57 3.28; H26 -4.71 1.11 2.88; N27 -2.00 0.64 2.52; C28 -2.18 2.01 2.99; H29 -2.23 2.07 4.09; H30 -3.11 2.48 2.60; H31 -1.33 2.63 2.67; C32 0.84 1.38 1.85; O33 1.52 2.39 1.71; C34 0.43 -1.48 1.41; O35 -0.18 -2.58 1.65; Al(s) -0.44 0.69 -0.15; Al(s) -2.62 -1.34 -0.04; Al(s) 1.66 2.83 -0.21; Al(s) 1.58 -1.27 -0.25; Al(s) -0.48 -3.34 -0.15; H(l) -2.58 -5.43 1.56; H(l) 3.72 -3.41 1.56; H(l) -6.73 -1.29 1.55"}, "run_times": ["a search for a fragment's layers with the learned potential PET-MAD (164 atoms): 2,407 s on 16 vCPUs (Intel Xeon).", "anneals by molecular dynamics, and relaxations with a learned potential, and not DFT (148 atoms): 83 s on one shared H100.", "relaxations with a learned potential, and not DFT, 2 runs (148 to 183 atoms): 1 to 3 s each on one shared H100.", "rev-vdW-DF2 relaxation of a slab in our DFT code, 10 runs (148 to 183 atoms): 71 to 3,825 s each on 16 vCPUs (AMD EPYC, Intel Xeon).", "rev-vdW-DF2 single point on a slab in our DFT code, with a search for lower electronic states, 3 runs (148 atoms): 60 to 1,121 s each on 16 vCPUs (AMD EPYC, Intel Xeon).", "a search for a fragment's poses with the learned potential PET-MAD (161 atoms): 1,604 s on 16 vCPUs (AMD EPYC).", "a search for a fragment's poses among spectators with the learned potential PET-MAD (183 atoms): 2,021 s on 16 vCPUs (AMD EPYC).", "a search for spectators' places around a held fragment with the learned potential PET-MAD (183 atoms): 156 s on 16 vCPUs (AMD EPYC).", "r²SCAN+rVV10 single point on a slab in our DFT code, with a search for lower electronic states, 3 runs (148 to 183 atoms): 309 to 607 s each on 16 vCPUs (AMD EPYC, Intel Xeon).", "optB88-vdW single point on a slab in our DFT code, with a search for lower electronic states, 3 runs (148 to 183 atoms): 77 to 239 s each on 16 vCPUs (AMD EPYC, Intel Xeon).", "RPBE single point on a slab in our DFT code, with a search for lower electronic states, 3 runs (148 to 183 atoms): 62 to 116 s each on 16 vCPUs (AMD EPYC, Intel Xeon).", "a run of our DFT code that needed more memory, 2 runs (183 atoms): 265 to 334 s each on 16 vCPUs (AMD EPYC).", "rev-vdW-DF2 single point on a slab in our DFT code, with a search for lower electronic states, 2 runs (183 atoms): 180 to 237 s each on 32 vCPUs (AMD EPYC).", "rev-vdW-DF2 force constants of an adsorbate by finite differences in our DFT code, 6 runs (183 atoms): 1,061 to 1,852 s each on 16 vCPUs (AMD EPYC, Intel Xeon).", "rev-vdW-DF2 relaxation with a molecule's height held in our DFT code, with the learned potential PET-MAD choosing the steps, 2 runs (183 atoms): 1,290 to 1,566 s each on 16 vCPUs (Intel Xeon)."]}